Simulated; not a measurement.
{"formula": "Sc4Cr2Si3C3", "space_group": "C2/c", "property": "relaxed structure and formation energy", "method": {"name": "r²SCAN", "program": "dft", "known_error": "On magnetic metals in our tests, it missed measured formation enthalpies by 0.08 eV per atom and volumes by 2% on average. Its competing phases and elements may have used any of our builds. Put on one zero, their energies agreed within 0.13 meV per atom in nine of ten, but about one magnetic run in fifty ended in another state."}, "notes": ["A learned potential took the relaxation's first steps, and DFT finished it. No distortion of lower symmetry was looked for, except any that an order of spins or orbitals brings, so the crystal may be unstable against one.", "The hull is built from a list of measured and predicted phases of these elements, in the same method. Most of those were relaxed by a learned potential and then loosely by DFT, which in a few left the potential's cell as it was.", "In our tests the cohesive energies of 22 transition metals missed by 0.4 eV per atom on average, and a compound carries its elements' errors in proportion.", "A label such as Sc1 counts that element's sites, in the structure's order.", "Our list of phases has no other structure of this formula, so none was compared.", "r²SCAN puts the magnetic metals Cr, Fe and Co too low in energy beside many of their compounds, so one that has been made can seem unstable, most of all where that element is among its competing phases. In our tests, the formation energies of CoSb, Co₂P, Zr₂Co, HfCo₂, FeGe, FeSi and Cr₃Si lay about 0.1 to 0.2 eV per atom above measured ones, but those of Pt's alloys with Cr or Fe (CrPt₃, FePt, FePt₃ and Fe₃Pt) lay about as far below.", "r²SCAN can give a metal moments that are too large, or that the real one lacks, and can choose the wrong order."], "caution": "Some of these results are doubtful; see the notes after them.", "structure": {"cell": {"a": 9.519, "b": 5.523, "c": 13.125, "beta": 103.98}, "sites": [["Sc", "8f", 0.1169, 0.0772, 0.0998], ["Sc", "8f", 0.2133, 0.0864, 0.4002], ["Cr", "8f", 0.0615, 0.413, 0.9219], ["Si", "4e", 0, 0.8363, 0.25], ["Si", "8f", 0.1268, 0.4595, 0.2489], ["C", "4c", 0.25, 0.25, 0], ["C", "8f", 0.0772, 0.2685, 0.5]], "relaxed_in": "r²SCAN", "before_relaxation": {"source": "a calculated one from the Open Quantum Materials Database", "space_group": "C2/c", "cell": {"a": 9.449, "b": 5.514, "c": 13.017, "beta": 103.9}, "sites": [["Sc", "8f", 0.1166, 0.0769, 0.1013], ["Sc", "8f", 0.2129, 0.0871, 0.3987], ["Cr", "8f", 0.0631, 0.4123, 0.9228], ["Si", "4e", 0, 0.8353, 0.25], ["Si", "8f", 0.1295, 0.4567, 0.2492], ["C", "4c", 0.25, 0.25, 0], ["C", "8f", 0.076, 0.272, 0.5]]}}, "values": {"formation_energy_eV_per_atom": -0.535, "energy_above_hull_meV_per_atom": 56, "cohesive_energy_eV_per_atom": 5.53, "band_gap_eV": 0.0, "states_at_fermi_level_per_eV_per_atom": 0.26, "unenhanced_sommerfeld_coefficient_mJ_per_K2_per_mol_of_atoms": 0.62, "density_g_per_cm3": 4.01, "volume_Å3_per_atom": 13.95, "magnetic_order": "antiferromagnetic", "kind_of_order_is_decided_in_this_method": true, "net_moment_μB_per_formula_unit": 0.0, "dimensions_of_bonding": 3, "is_polar": false, "nearest_neighbours_Å": {"Cr–C": 2.02, "Sc–C": 2.24, "Si–Si": 2.41}, "neighbours": {"Sc1 and Sc2": "3 C at 2.24 to 2.29 Å, 3 Si at 2.82 to 2.87 Å, 4 Cr at 2.92 to 3.26 Å and 5 Sc at 3.11 to 3.24 Å", "Cr": "3 C (2 at 2.02 and 1 at 2.05 Å), 3 Si (2 at 2.59 and 1 at 2.61 Å), 1 Cr at 2.77 Å and 8 Sc at 2.92 to 3.26 Å", "Si1 and Si2": "2 Si at 2.41 to 2.42 Å, 2 Cr at 2.59 to 2.61 Å and 4 Sc at 2.82 to 2.87 Å", "C1": "2 Cr at 2.05 Å and 4 Sc (2 at 2.24 and 2 at 2.25 Å) [CCr₂Sc₄ octahedron, angles 86 to 94°]", "C2": "2 Cr at 2.02 Å (86° apart) and 4 Sc (2 at 2.25 and 2 at 2.29 Å) [CCr₂Sc₄ octahedron, angles 86 to 99°]"}, "lowest_mixture_of_other_formulas": [{"formula": "Sc3CrC4", "space_group": "Immm", "share_of_atoms": 0.464, "formation_energy_eV_per_atom": -0.552, "structure_is_from": "Alexandria"}, {"formula": "Sc2Cr3Si4", "space_group": "P4_12_12", "share_of_atoms": 0.326, "formation_energy_eV_per_atom": -0.529, "structure_is_from": "OQMD"}, {"formula": "ScSi", "space_group": "Cmcm", "share_of_atoms": 0.174, "formation_energy_eV_per_atom": -0.87, "structure_is_from": "the Materials Project"}, {"formula": "SiC", "space_group": "P6_3mc", "share_of_atoms": 0.036, "formation_energy_eV_per_atom": -0.3, "structure_is_from": "the Materials Project"}], "energy_above_that_mixture_meV_per_atom": 56}, "notes_on_the_results": {"notes": ["The states at the Fermi level are averaged over about 0.1 eV. Its bands overlap so little that this average may be what gives it most of them, so they and the Sommerfeld coefficient are only rough.", "Through its 3 C, each Sc shares edges with 2 Sc and 1 Cr, and corners with 5 Sc (Sc–C–Sc 88 to 180°) and 4 Cr. Through its 3 C, Cr shares edges with 2 Sc and 1 Cr, and corners with 8 Sc and 1 Cr (Cr–C–Cr 180°). That count leaves out Si.", "The formation energy is relative to hcp Sc (ferromagnetic in r²SCAN, unlike the real metal; the moments lower that metal by about 40 meV per Sc atom), antiferromagnetic bcc Cr, diamond Si and graphite.", "It has no gap, as the valence and conduction bands overlap, by at least 0.09 eV."]}, "run_times": {"relaxation_and_ground_state": ["The learned potential PET-OMat, first guess at the structure, which DFT may not use (24 atoms): 9 s on 4 vCPUs (AMD EPYC).", "r²SCAN single point (24 atoms, 32 k-points, spin-polarised): 88 s on 4 vCPUs (Intel Xeon).", "r²SCAN single point, 22 runs: from 10 s (24 atoms, 144 k-points, light settings) to 3.0 min (48 atoms, 72 k-points, spin-polarised, light settings) on 16 vCPUs, summing to 17 min.", "r²SCAN relaxation, 6 runs (24 atoms): from 19 s (128 k-points, 6 steps) to 71 s (144 k-points, spin-polarised, 6 steps) on 16 vCPUs (AMD EPYC), summing to 4.8 min.", "r²SCAN single point with band energies, 3 runs (24 atoms, 300 k-points, spin-polarised): from 69 s (bands at 30 k-points) to 1.8 min (bands at 50 k-points) on 16 vCPUs, summing to 4.5 min.", "Together these used 7.2 vCPU-hours."]}}